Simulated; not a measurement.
{"formula": "Be2Ge2AsP3", "space_group": "C2", "property": "electric field gradients and quadrupole couplings", "method": {"name": "r²SCAN", "program": "dft", "known_error": "In our tests on 74 crystals, 83 quadrupole couplings of various elements lay typically 10% from the measured ones, and within 25% four times in five, though small ones can be far off."}, "notes": ["The gradients are for atoms at rest. Vzz is the tensor's principal value of largest size. A coupling is the size of eQVzz/h, for the isotope's tabulated quadrupole moment Q (Stone, IAEA, INDC(NDS)-0833, 2021). A site's number counts its element's sites in the structure's order."], "values": {"sites": {"Be": {"Vzz_1e21_V_per_m2": 0.088, "asymmetry": 0.35, "isotope": "9Be", "quadrupole_coupling_size_MHz": 0.112, "highest_NQR_line_MHz": 0.057}, "Ge": {"Vzz_1e21_V_per_m2": -0.46, "asymmetry": 0.75, "isotope": "73Ge", "quadrupole_coupling_size_MHz": 2.18, "highest_NQR_line_MHz": 0.347}, "As": {"Vzz_1e21_V_per_m2": -21.5, "asymmetry": 0.6, "Vzz_axis": "at 32° to its shortest bond (to Be)", "isotope": "75As", "quadrupole_coupling_size_MHz": 161, "highest_NQR_line_MHz": 85.5}, "P1": {"Vzz_1e21_V_per_m2": -8.58, "asymmetry": 0.71}, "P2": {"Vzz_1e21_V_per_m2": -8.68, "asymmetry": 0.68}}}, "structure": {"cell": {"a": 11.728, "b": 5.24, "c": 5.245, "beta": 116.52}, "sites": [["Be", "4c", 0.1283, 0, 0.87], ["Ge", "4c", 0.1265, 0.5129, 0.3815], ["As", "2a", 0, 0.2268, 0], ["P", "2b", 0, 0.7833, 0.5], ["P", "4c", 0.25, 0.2571, 0.7737]], "relaxed_in": "r²SCAN", "starting_structure": "a calculated one from the Open Quantum Materials Database"}, "ground_state": {"method": "r²SCAN", "program": "dft", "energy_above_hull_meV_per_atom": 4, "magnetic_order": "none"}, "notes_on_the_results": {"notes": ["By Löwdin's projections, As's p orbital along the axis of Vzz holds 1.33 electrons, and the two across it 1.07 each on average. These counts move charge from anions to cations, so they compare only between sites with like neighbours, and to about 0.03 electron. They can explain a change of tens of percent in a gradient, but no smaller one.", "The remaining notes are on the crystal's structure and ground state.", "At its size, the gap in r²SCAN is typically 20 to 40% too narrow, by our tests, and can be under half the real one."]}, "run_times": {"this_property": ["r²SCAN single point with electric field gradients (8 atoms, 245 k-points): 6 s on 4 vCPUs (AMD EPYC).", "r²SCAN single point (8 atoms, 245 k-points): 7 s on 4 vCPUs (AMD EPYC).", "Together these used 52 vCPU-seconds."]}}